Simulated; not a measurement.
{"formula": "Cu2GaS3", "space_group": "Imm2", "property": "electric field gradients and quadrupole couplings", "method": {"name": "r²SCAN", "program": "dft", "known_error": "In our tests on 74 crystals, 83 quadrupole couplings of various elements lay typically 10% from the measured ones, and within 25% four times in five, though small ones can be far off."}, "notes": ["The gradients are for atoms at rest. Vzz is the tensor's principal value of largest size. A coupling is the size of eQVzz/h, for the isotope's tabulated quadrupole moment Q (Stone, IAEA, INDC(NDS)-0833, 2021). A site's number counts its element's sites in the structure's order."], "caution": "Some of these results are doubtful; see the notes after them.", "values": {"sites": {"Cu": {"Vzz_1e21_V_per_m2": -1.48, "asymmetry": 0.42, "Vzz_axis": "along b", "isotope": "63Cu", "quadrupole_coupling_size_MHz": 7.88, "highest_NQR_line_MHz": 4.06}, "Ga": {"Vzz_1e21_V_per_m2": -2.61, "asymmetry": 0.66, "isotope": "69Ga", "quadrupole_coupling_size_MHz": 10.8, "highest_NQR_line_MHz": 5.76}, "S1": {"Vzz_1e21_V_per_m2": -6.25, "asymmetry": 0.58, "isotope": "33S", "quadrupole_coupling_size_MHz": 10.5, "highest_NQR_line_MHz": 5.54}, "S2": {"Vzz_1e21_V_per_m2": 5.55, "asymmetry": 0.53, "isotope": "33S", "quadrupole_coupling_size_MHz": 9.32, "highest_NQR_line_MHz": 4.87}}}, "structure": {"cell": {"a": 3.672, "b": 11.181, "c": 5.316}, "sites": [["Cu", "4d", 0, 0.3306, 0], ["Ga", "2a", 0, 0, 0.0167], ["S", "2b", 0, 0.5, 0.2514], ["S", "4d", 0, 0.1687, 0.2549]], "relaxed_in": "r²SCAN", "starting_structure": "a calculated one from the Alexandria database"}, "ground_state": {"method": "r²SCAN", "program": "dft", "energy_above_hull_meV_per_atom": 0, "magnetic_order": "none"}, "notes_on_the_results": {"notes": ["By Löwdin's projections, Cu's d orbitals hold 9.67 electrons, and dxy + dx²−y² − (dxz + dyz)/2 − dz² is −0.05, with z along the axis of Vzz. These counts move charge from anions to cations, so they compare only between sites with like neighbours, and to about 0.03 electron. A positive imbalance makes Vzz more positive, but uneven p orbitals, which aren't counted, often outweigh it.", "At Ga, S1 and S2, a coarser mesh of k-points may change the gradient by up to a quarter, or by 0.04 × 10²¹ V/m² where it is small."]}, "run_times": {"this_property": ["r²SCAN single point with electric field gradients (6 atoms, 3,888 k-points): 28 s on 16 vCPUs (AMD EPYC).", "r²SCAN single point with electric field gradients (6 atoms, 1,728 k-points): 56 s on 4 vCPUs (AMD EPYC).", "r²SCAN single point (6 atoms, 960 k-points): 34 s on 4 vCPUs (AMD EPYC).", "Together these used 13 vCPU-minutes."]}}